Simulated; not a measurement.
{"material": "amorphous SiO₂/largely crystalline HfO₂ with an oxide layer of 75% Tc and 25% Te", "family": "dipole layers between amorphous silica and largely crystalline hafnia", "design": {"dopant": "Te", "codopant": "Tc", "share": 75}, "added_cations_1e14_per_cm2": {"Tc": 5.44, "Te": 1.81}, "method": "Learned potentials made this structure. NEP89 quenched the two films, and PET-MAD relaxed them, and then, with every mass set to 25 u, melted the middle of the stack at 5000 K, held it at 3200 K for 4.5 ps, cooled it to 1400 K in 9 ps and then to 100 K, and relaxed it. r²SCAN at 500 eV (PAW, Γ point, dipole correction) then relaxed it for up to 12 steps, towards 0.12 eV/Å. Atoms tagged 0 stayed where the potentials put them, and those tagged 2 moved as one body. The undoped stacks' and crystalline oxides' values were calculated beforehand in the DFT code, with the same PAW files. A threshold shift is the vacuum step of a blank, which is the same stack with a layer of HfO₂, less this stack's. In trials with Tc alone, no chain of bonds joined the silica to the hafnia in 8 of 11 cells. The shift of such a cell is that of two separate faces with the oxide between them, and not of a bonded gate stack.", "check_against_measurements": "This method missed its check: for six elements, differences between mean shifts were 0.32 V off, where 0.25 was allowed and predicting no change gives 0.44. That supports a large change's direction, and not its size. The other quantities are unchecked. No measured shift was compared for Tc. No measured shift was compared for Te.", "limits": "There is no silicon channel, gate metal or fixed charge, and the layer was put at the interface by hand. The potentials have no explicit long-range electrostatics. PET-MAD's energies favour large dipoles more than r²SCAN's do, so it probably exaggerates differences between layers. The slab's free faces can set its gap. The melt's height is fixed by an assumed volume for each oxide, which the added thickness mostly repeats.", "note": "This is one small glass. Its step scatters from glass to glass by 0.6 to 1.2 V, depending on the layer, so only the mean of many is a prediction. A state's shares are as the DFT code divides it among the atoms, and another division would give other shares.", "zero_of_the_shifts": "The blank only adds HfO₂ to HfO₂, which should shift nothing, yet its vacuum step lies 0.26 ± 0.05 V from that of the stack with no layer, for an unknown cause. So the zero of these shifts is unsure by about that much, and those from the blank were mostly more negative than the measured ones.", "r2SCAN": {"vacuum_step_hafnia_less_silica_eV": -0.588, "slab_gap_eV": 0.603, "highest_filled_state_shares": {"O": 0.93, "Si": 0.0, "Hf": 0.05, "Tc": 0.02, "Te": 0.0}, "lowest_empty_state_shares": {"O": 0.49, "Si": 0.0, "Hf": 0.03, "Tc": 0.48, "Te": 0.0}, "threshold_shift_V": -0.937, "largest_force_left_eV_per_angstrom": 0.069, "dopants": {"Tc": {"effective_coordination_number": 4.13, "oxygen_bond_angstrom": 1.735, "share_of_its_oxygens_on_Si": 0.08, "share_of_its_oxygens_on_Hf": 0.42}, "Te": {"effective_coordination_number": 2.86, "oxygen_bond_angstrom": 1.878, "share_of_its_oxygens_on_Si": 0.0, "share_of_its_oxygens_on_Hf": 1.0}}, "Si_O_Si_bridges": 47, "oxygens_on_one_Si": 2, "O_O_bonds": 0}, "structure_from_the_learned_potentials": {"cell_angstrom": [10.5, 10.5, 32.0], "elements": "O Si Si O O O Si O O O O Si O Si Si O Si Si O O O Si Si O O O O O O O O O Si O O O Si Si O O O Si O O O O Si O Si O Si O O O O Si O O Si Si O O Si Si O O Si O Si O O O Hf O O Hf O O Hf O O O Hf Hf Hf O O Hf O O Hf O O Hf O O O Hf O O O O O O Hf Hf O O O O O O O O O O O Hf Hf O O O O O O Hf Hf O O Hf O O Hf Hf Hf O O O O Hf O Hf Hf Hf Tc O O O Te O O O O O O Tc O Tc O Te O Tc O O O O O O O O O O O O O Tc Tc", "tags": "110111100111101011111011101101111001010000000011000001100111110010010000122122112221122122111222111111122111211212221221112122122211222221111221111111111111111111111111111111111", "positions_angstrom": [[1.484, 2.533, 9.751], [1.814, 8.127, 9.446], [0.545, 3.571, 8.913], [0.328, 2.32, 12.297], [10.318, 4.402, 10.09], [8.223, 2.567, 11.919], [4.992, 2.478, 11.739], [4.433, 6.752, 5.326], [5.133, 9.379, 5.822], [8.369, 9.602, 10.591], [4.858, 5.492, 9.567], [9.596, 5.598, 10.881], [9.063, 0.337, 12.869], [8.955, 9.348, 6.962], [5.516, 10.125, 12.118], [5.259, 4.156, 5.382], [0.297, 7.89, 11.908], [8.38, 9.53, 12.209], [1.6, 8.597, 12.579], [5.1, 2.054, 10.149], [8.404, 5.13, 11.897], [8.358, 6.497, 8.216], [2.654, 9.547, 11.753], [5.956, 3.744, 12.119], [3.514, 2.983, 12.203], [4.256, 7.725, 7.763], [8.916, 6.544, 9.739], [0.216, 6.278, 11.839], [6.817, 6.023, 8.14], [5.505, 1.188, 12.584], [9.391, 8.329, 12.584], [6.833, 9.372, 12.718], [5.896, 0.778, 9.447], [9.848, 2.943, 7.938], [9.446, 10.3, 8.176], [4.067, 9.533, 12.547], [4.066, 5.213, 5.76], [0.928, 1.588, 10.965], [5.896, 3.523, 7.792], [5.955, 1.586, 5.867], [10.474, 4.151, 5.649], [6.244, 3.152, 6.246], [1.408, 8.662, 7.999], [2.59, 8.597, 5.759], [10.284, 9.016, 6.037], [8.441, 7.936, 7.536], [7.436, 3.907, 11.489], [10.084, 0.977, 10.309], [6.064, 0.06, 6.48], [7.864, 3.404, 6.06], [1.165, 8.214, 6.466], [2.559, 4.74, 5.312], [1.379, 4.453, 7.815], [7.485, 1.148, 9.338], [2.025, 0.527, 11.489], [1.242, 4.994, 6.264], [0.971, 6.608, 6.295], [2.468, 6.632, 9.315], [9.362, 1.917, 12.856], [8.844, 0.278, 9.582], [5.63, 10.073, 10.499], [7.184, 4.095, 9.902], [9.262, 3.897, 6.724], [3.867, 6.323, 8.553], [2.926, 8.98, 10.253], [5.434, 0.229, 7.98], [4.122, 8.143, 6.165], [0.457, 8.275, 10.322], [6.134, 4.733, 8.853], [9.126, 5.378, 7.366], [7.634, 10.082, 6.323], [3.843, 5.244, 7.359], [4.61, 9.206, 20.242], [5.544, 7.589, 24.871], [5.542, 10.312, 24.678], [1.871, 2.822, 19.02], [9.043, 7.588, 24.87], [7.295, 5.102, 26.632], [0.063, 5.427, 20.678], [2.361, 5.426, 20.886], [9.046, 10.312, 24.678], [0.293, 2.662, 26.682], [9.043, 3.809, 26.259], [9.072, 2.851, 22.624], [4.264, 5.582, 19.441], [3.792, 5.103, 26.633], [9.041, 2.338, 24.87], [2.156, 4.505, 22.668], [3.792, 7.911, 26.685], [7.293, 2.661, 26.688], [9.27, 9.794, 22.573], [0.093, 1.226, 23.025], [5.76, 2.944, 21.19], [9.045, 9.058, 26.261], [0.294, 7.911, 26.684], [0.294, 10.353, 26.635], [6.917, 2.207, 16.145], [1.817, 0.288, 22.423], [2.365, 2.443, 21.248], [3.04, 4.263, 18.575], [8.702, 8.042, 22.183], [0.318, 3.722, 19.697], [5.667, 5.634, 20.877], [0.292, 5.103, 26.633], [2.044, 3.808, 26.259], [5.85, 4.681, 22.66], [8.695, 5.488, 20.908], [0.727, 9.146, 22.624], [7.293, 10.351, 26.635], [3.591, 6.315, 23.042], [1.474, 9.612, 15.812], [9.045, 5.062, 24.675], [3.08, 9.39, 21.652], [2.044, 10.311, 24.678], [5.544, 5.063, 24.676], [5.544, 2.338, 24.872], [7.358, 3.596, 23.152], [5.544, 3.809, 26.26], [7.293, 6.474, 25.159], [0.832, 6.317, 22.658], [3.649, 1.139, 22.981], [0.275, 3.914, 22.318], [2.044, 2.337, 24.87], [4.014, 3.621, 22.701], [3.794, 2.662, 26.685], [3.793, 1.222, 25.161], [7.385, 1.038, 20.752], [7.294, 7.91, 26.686], [2.042, 5.062, 24.676], [2.044, 9.058, 26.26], [8.68, 4.395, 17.306], [6.943, 6.32, 23.06], [0.292, 6.473, 25.158], [5.544, 9.059, 26.261], [0.292, 1.223, 25.16], [2.043, 7.589, 24.868], [3.793, 10.352, 26.636], [0.064, 6.101, 18.605], [0.801, 7.878, 20.302], [2.366, 7.451, 21.909], [2.032, 1.541, 14.717], [7.292, 1.223, 25.161], [3.793, 6.474, 25.158], [7.386, 7.001, 21.195], [10.245, 5.028, 17.239], [5.25, 0.542, 21.126], [3.911, 1.92, 19.53], [1.902, 1.317, 17.585], [5.304, 2.411, 18.06], [10.331, 5.952, 15.839], [8.833, 10.261, 20.671], [3.656, 7.417, 20.21], [5.707, 4.069, 18.736], [4.021, 0.182, 16.045], [7.499, 7.287, 19.052], [4.249, 2.08, 21.454], [1.043, 0.319, 20.323], [0.947, 9.347, 19.341], [9.24, 2.357, 14.434], [6.407, 7.807, 17.651], [6.661, 1.406, 18.844], [3.196, 4.196, 13.624], [8.251, 10.383, 15.599], [1.564, 4.279, 13.967], [5.474, 9.275, 18.389], [7.801, 0.957, 22.823], [9.401, 1.656, 17.263], [8.568, 2.552, 20.802], [0.89, 3.73, 17.095], [3.696, 5.73, 13.157], [2.48, 9.258, 18.611], [10.294, 9.413, 18.14], [4.97, 6.601, 17.871], [4.049, 3.746, 15.009], [6.126, 8.593, 21.128], [2.364, 0.527, 16.032], [8.455, 1.517, 15.892]]}, "structure_after_r2SCAN": {"cell_angstrom": [10.5, 10.5, 32.0], "elements": "O Si Si O O O Si O O O O Si O Si Si O Si Si O O O Si Si O O O O O O O O O Si O O O Si Si O O O Si O O O O Si O Si O Si O O O O Si O O Si Si O O Si Si O O Si O Si O O O Hf O O Hf O O Hf O O O Hf Hf Hf O O Hf O O Hf O O Hf O O O Hf O O O O O O Hf Hf O O O O O O O O O O O Hf Hf O O O O O O Hf Hf O O Hf O O Hf Hf Hf O O O O Hf O Hf Hf Hf Tc O O O Te O O O O O O Tc O Tc O Te O Tc O O O O O O O O O O O O O Tc Tc", "tags": "110111100111101011111011101101111001010000000011000001100111110010010000122122112221122122111222111111122111211212221221112122122211222221111221111111111111111111111111111111111", "positions_angstrom": [[1.502, 2.537, 9.73], [1.818, 8.131, 9.447], [0.545, 3.571, 8.913], [0.345, 2.334, 12.259], [10.33, 4.407, 10.092], [8.227, 2.547, 11.834], [4.991, 2.521, 11.695], [4.433, 6.752, 5.326], [5.133, 9.379, 5.822], [8.376, 9.662, 10.632], [4.857, 5.487, 9.564], [9.603, 5.609, 10.875], [9.062, 0.4, 12.947], [8.955, 9.348, 6.962], [5.514, 10.167, 12.125], [5.259, 4.156, 5.382], [0.294, 7.925, 11.91], [8.39, 9.597, 12.25], [1.605, 8.62, 12.57], [5.12, 2.081, 10.115], [8.422, 5.118, 11.891], [8.358, 6.497, 8.216], [2.667, 9.552, 11.747], [5.974, 3.764, 12.103], [3.509, 3.073, 12.078], [4.256, 7.725, 7.763], [8.919, 6.553, 9.737], [0.199, 6.317, 11.833], [6.817, 6.023, 8.14], [5.453, 1.235, 12.569], [9.402, 8.39, 12.601], [6.84, 9.453, 12.755], [5.907, 0.791, 9.437], [9.848, 2.943, 7.938], [9.446, 10.3, 8.176], [4.078, 9.544, 12.545], [4.066, 5.213, 5.76], [0.954, 1.59, 10.942], [5.896, 3.523, 7.792], [5.955, 1.586, 5.867], [10.474, 4.151, 5.649], [6.244, 3.152, 6.246], [1.408, 8.662, 7.999], [2.59, 8.597, 5.759], [10.284, 9.016, 6.037], [8.441, 7.936, 7.536], [7.45, 3.909, 11.462], [10.108, 0.98, 10.294], [6.064, 0.06, 6.48], [7.864, 3.404, 6.06], [1.165, 8.214, 6.466], [2.559, 4.74, 5.312], [1.379, 4.453, 7.815], [7.495, 1.158, 9.308], [2.052, 0.538, 11.473], [1.242, 4.994, 6.264], [0.971, 6.608, 6.295], [2.463, 6.633, 9.308], [9.374, 1.972, 12.812], [8.853, 0.295, 9.58], [5.646, 10.104, 10.508], [7.198, 4.101, 9.882], [9.262, 3.897, 6.724], [3.867, 6.323, 8.553], [2.936, 8.978, 10.25], [5.434, 0.229, 7.98], [4.122, 8.143, 6.165], [0.46, 8.301, 10.322], [6.134, 4.733, 8.853], [9.126, 5.378, 7.366], [7.634, 10.082, 6.323], [3.843, 5.244, 7.359], [4.707, 9.814, 19.819], [5.652, 8.16, 24.511], [5.651, 10.884, 24.318], [1.952, 3.245, 18.707], [9.152, 8.16, 24.51], [7.404, 5.674, 26.273], [0.2, 5.952, 20.244], [2.487, 6.008, 20.497], [9.154, 10.883, 24.318], [0.401, 3.233, 26.323], [9.152, 4.381, 25.9], [9.177, 3.425, 22.274], [4.365, 6.12, 19.096], [3.901, 5.674, 26.273], [9.15, 2.909, 24.51], [2.254, 5.088, 22.307], [3.901, 8.482, 26.325], [7.401, 3.232, 26.328], [9.374, 10.353, 22.232], [0.21, 1.803, 22.654], [5.784, 3.557, 20.791], [9.153, 9.63, 25.901], [0.402, 8.482, 26.324], [0.403, 10.925, 26.275], [7.034, 3.208, 16.062], [1.918, 0.831, 22.103], [2.505, 3.035, 20.92], [3.233, 4.622, 18.354], [8.759, 8.631, 21.839], [0.449, 4.217, 19.332], [5.772, 6.235, 20.509], [0.401, 5.675, 26.273], [2.152, 4.38, 25.899], [5.947, 5.291, 22.307], [8.846, 6.166, 20.424], [0.832, 9.711, 22.246], [7.402, 10.923, 26.275], [3.718, 6.866, 22.666], [1.802, 10.04, 15.444], [9.154, 5.634, 24.315], [3.188, 9.986, 21.26], [2.153, 10.883, 24.318], [5.652, 5.634, 24.317], [5.652, 2.909, 24.512], [7.452, 4.188, 22.747], [5.652, 4.381, 25.9], [7.401, 7.045, 24.799], [0.978, 6.885, 22.25], [3.767, 1.697, 22.649], [0.372, 4.5, 21.937], [2.152, 2.908, 24.51], [4.118, 4.155, 22.39], [3.902, 3.233, 26.326], [3.902, 1.794, 24.801], [7.544, 1.58, 20.381], [7.402, 8.482, 26.327], [2.151, 5.634, 24.316], [2.152, 9.63, 25.9], [9.076, 5.22, 16.395], [7.057, 6.909, 22.665], [0.401, 7.044, 24.798], [5.653, 9.63, 25.901], [0.4, 1.794, 24.8], [2.151, 8.161, 24.508], [3.902, 10.924, 26.276], [0.339, 6.6, 18.17], [0.934, 8.484, 19.907], [2.504, 8.019, 21.524], [2.235, 2.016, 14.38], [7.401, 1.794, 24.801], [3.901, 7.045, 24.799], [7.478, 7.599, 20.783], [10.679, 5.688, 16.667], [5.405, 1.126, 20.902], [4.015, 2.256, 19.23], [2.024, 1.776, 17.215], [5.34, 2.982, 17.764], [11.161, 6.683, 15.403], [9.0, 10.823, 20.306], [3.819, 8.003, 19.856], [5.837, 4.591, 18.468], [4.268, 0.778, 15.744], [7.492, 7.836, 18.615], [4.365, 2.613, 21.142], [1.205, 0.952, 19.933], [1.115, 9.956, 18.964], [9.254, 2.616, 14.321], [6.412, 8.311, 17.208], [6.69, 1.927, 18.509], [3.138, 4.419, 13.356], [7.929, 11.114, 15.824], [1.502, 4.533, 13.674], [5.473, 9.761, 17.946], [7.923, 1.528, 22.441], [9.476, 2.375, 17.188], [8.666, 3.128, 20.442], [1.172, 4.273, 16.722], [3.603, 5.873, 12.655], [2.665, 9.836, 18.272], [10.483, 10.0, 17.746], [5.003, 7.088, 17.47], [4.012, 4.224, 14.784], [6.281, 9.257, 20.648], [2.59, 1.005, 15.692], [8.418, 2.212, 15.906]]}, "run_times": ["melt and quench of 2 cells with the learned potential PET-MAD, 64 runs (177 atoms): 2,347 to 5,969 s each on 4 vCPUs (AMD EPYC, Intel Xeon).", "r²SCAN relaxation, 125 runs (177 atoms): 145 to 1,381 s each on 16 vCPUs (AMD EPYC, Intel Xeon).", "HSE06 single point, 3 runs (177 atoms): 746 to 1,164 s each on 16 vCPUs (AMD EPYC)."]}